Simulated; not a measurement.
{"formula": "Cs2Hg3S4", "space_group": "Ibam", "property": "relaxed structure and ground state", "method": {"name": "LAK", "program": "VASP 6.6.1", "in_general": "The crystal is relaxed with density functional theory in VASP, a plane-wave PAW code, using LAK, a meta-GGA functional, with spin. DFT starts from a learned potential's guess (PET-MAD or PET-OMat) where that lies near the starting structure, and from the starting structure too where the guess goes far. A few collinear magnetic orders are tried wherever a moment survives, and the relaxation keeps the starting symmetry unless such an order lowers it. All this is at 0 K, for perfectly ordered crystals, without zero-point energy, spin–orbit coupling, a Hubbard U or long-range dispersion forces. VASP gives the energies, forces and stresses, and our own optimiser moves the atoms and the cell, with the stress corrected for the finite cutoff."}, "values": {"volume_Å3_per_atom": 31.37, "density_g_per_cm3": 5.86, "formation_energy_eV_per_atom": -0.641, "band_gap_eV": 2.35, "least_direct_gap_eV": 2.36, "magnetic_order": "none"}, "structure": {"cell": {"a": 6.398, "b": 12.068, "c": 14.626}, "sites": [["Cs", "8j", 0.2435, 0.3772, 0], ["Hg", "4a", 0, 0, 0.25], ["Hg", "8g", 0, 0.3488, 0.25], ["S", "16k", 0.2268, 0.1296, 0.1416]], "relaxed_in": "LAK", "starting_structure": "a measured one from the Crystallography Open Database", "before_relaxation": {"space_group": "Ibam", "cell": {"a": 6.278, "b": 11.601, "c": 14.431}, "sites": [["Cs", "8j", 0.2418, 0.3788, 0], ["Hg", "4a", 0, 0, 0.25], ["Hg", "8g", 0, 0.3402, 0.25], ["S", "16k", 0.2205, 0.1316, 0.143]]}}, "measured": ["Measured at 293 K: a = 6.278 Å, b = 11.601 Å and c = 14.431 Å (Islam et al., Chemistry of Materials, 2014; COD 4002165). The relaxed volume is 7.5% larger. In the measured cell, the relaxed fractional coordinates put every atom within 0.10 Å of its measured place."], "notes_on_the_results": {"notes": ["Relaxed Cs₂Hg₃S₄: space group Ibam, 18 atoms in the primitive cell, 31.37 Å³ per atom, 5.86 g/cm³", "Neighbours: Cs has 8 S at 3.64 to 3.90 Å [CsS₈ cube]. Hg1 has 4 S at 2.66 Å [HgS₄ tetrahedron, angles 107 to 114°]. Hg2 has 2 S at 2.37 Å (167° apart) [2 more S at 3.41 Å]. S has 2 Hg at 2.37 and 2.66 Å (94° apart) and 4 Cs at 3.64 to 3.90 Å. The shortest Hg–Hg distance is 3.65 Å and Cs–Hg 3.99 Å.", "Formation energy: −0.641 eV per atom, from bcc Cs (space group Im-3m), fcc Hg (space group Fm-3m, not its usual form) and orthorhombic S₈ (space group Fddd).", "Magnetism: no moments survive from a start with parallel spins.", "Band gap (LAK): 2.35 eV, indirect, from a point near k = (0.22, 0, 0) to Γ. At their nearest, the two edges' k-points lie 0.22 Å⁻¹ apart. The least direct gap is 2.36 eV, at Γ. Here k is in the reciprocal axes of the conventional cell."]}, "run_times": {"this_calculation": ["VASP, LAK single point (18 atoms, 12 k-points, spin-polarised, light settings): 8.8 min on 4 vCPUs (AMD EPYC).", "VASP, LAK single point (18 atoms, 45 k-points): 3.5 min on 16 vCPUs (AMD EPYC).", "The learned potential PET-OMat, finite-difference Hessian to precondition DFT's relaxation (18 atoms): 15 s on 4 vCPUs (AMD EPYC).", "VASP, LAK relaxation (18 atoms, 12 k-points, 5 steps): 8.3 min on 16 vCPUs (AMD EPYC).", "VASP, LAK single point with band energies (18 atoms, 24 k-points, bands at 89 k-points): 20 min on 16 vCPUs (AMD EPYC).", "Together these used 9.1 vCPU-hours."]}}